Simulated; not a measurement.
{"formula": "RhZn13", "space_group": "C2/m", "property": "Bader charges", "method": {"name": "r²SCAN, with Bader's analysis of the density", "program": "our DFT code", "known_error": "In our tests on over 100 crystals, our DFT code's and VASP's mean charges of an element differed by 0.01 e in the median, and by about 0.3 e at most, in perchlorates, where our DFT code's match a calculation with all the electrons."}, "notes": ["Sites are numbered by element in the order of the structure's list, and are given only where an element's atoms differ by 0.05 e or more.", "A Bader charge is not an oxidation state: in a salt it's usually smaller, and in an alloy it also counts how the atoms share the space.", "Our own script averages the atoms' charges, and gives any maximum of the density on a bond between two like atoms of a non-metal or metalloid to those atoms.", "Electrons between the atoms, as in an electride, count as an atom's unless the density has a maximum there."], "values": {"mean_charges_e": {"Rh": -0.92, "Zn": 0.07}, "charges_of_unlike_sites_e": {"Zn1": 0.15, "Zn2": 0.1, "Zn3": -0.11, "Zn4": 0.12, "Zn5": 0.08}, "mean_basin_volumes_Å3": {"Rh": 17.1, "Zn": 14.0}}, "structure": {"cell": {"a": 10.762, "b": 7.434, "c": 5.082, "beta": 101.08}, "sites": [["Rh", "2a", 0, 0, 0], ["Zn", "2c", 0, 0, 0.5], ["Zn", "4i", 0.2229, 0, 0.8637], ["Zn", "4i", 0.388, 0, 0.5697], ["Zn", "8j", 0.0799, 0.3042, 0.8237], ["Zn", "8j", 0.1798, 0.1815, 0.3022]], "relaxed_in": "r²SCAN", "starting_structure": "a calculated one from the Materials Project"}, "ground_state": {"method": "r²SCAN", "program": "our DFT code", "energy_above_hull_meV_per_atom": 0, "magnetic_order": "none"}, "run_times": {"this_property": ["Our DFT code, r²SCAN single point with Bader charges (14 atoms, 480 k-points): 23 s on 16 vCPUs (AMD EPYC)."]}}